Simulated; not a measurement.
{"formula": "C18H13NO4", "space_group": "P-1", "property": "spin–orbit splittings at the band edges", "method": {"name": "r²SCAN with spin–orbit coupling", "program": "dft", "known_error": "In our tests on 11 semiconductors with no atom heavier than tellurium, r²SCAN's split-off energies were typically 5% under the measured ones (in Carrier and Wei, arXiv:cond-mat/0403409), while its gaps are usually too narrow, and its spin splittings have had only one test against measurement (Sakano et al., arXiv:1205.3005)."}, "notes": ["The bands, and so the gap, were made self-consistent with spin–orbit coupling, with no atom moved.", "The crystal has an inversion, which with time reversal keeps every level twofold, so no band's spins are split.", "Coordinates of k are in the reciprocal axes of the conventional cell.", "The remaining notes are on the crystal's structure and ground state.", "In a crystal of molecules, the gap in r²SCAN+rVV10 was typically 35 to 45% narrower than by G₀W₀ in our tests."], "values": {"r²SCAN_gap_without_the_coupling_eV": 2.85, "r²SCAN_gap_with_the_coupling_eV": 2.85, "valence_top_at": "near k = (0.27, −0.25, 0.38)", "conduction_bottom_at": "Γ", "valence_spin_splitting_meV": 0, "valence_spin_splitting_coefficient_α_eV_Å": 0, "conduction_spin_splitting_meV": 0, "conduction_spin_splitting_coefficient_α_eV_Å": 0}, "structure": {"cell": {"a": 7.185, "b": 9.555, "c": 10.394, "alpha": 73.98, "beta": 83.62, "gamma": 75.84}, "sites": [["C", "2i", 0.0145, 0.0536, 0.1681], ["C", "2i", 0.0526, 0.821, 0.9328], ["C", "2i", 0.0701, 0.6119, 0.0886], ["C", "2i", 0.1004, 0.0498, 0.7928], ["C", "2i", 0.2027, 0.789, 0.5433], ["C", "2i", 0.2241, 0.7958, 0.9964], ["C", "2i", 0.2317, 0.6576, 0.0982], ["C", "2i", 0.2289, 0.6284, 0.5466], ["C", "2i", 0.275, 0.0271, 0.8521], ["C", "2i", 0.2653, 0.3109, 0.5089], ["C", "2i", 0.2983, 0.4376, 0.4137], ["C", "2i", 0.2959, 0.1793, 0.4681], ["C", "2i", 0.3386, 0.9006, 0.9542], ["C", "2i", 0.3466, 0.6746, 0.3056], ["C", "2i", 0.3569, 0.4332, 0.2821], ["C", "2i", 0.3552, 0.1741, 0.3371], ["C", "2i", 0.3823, 0.5837, 0.1987], ["C", "2i", 0.3838, 0.3031, 0.242], ["H", "2i", 0.0166, 0.5153, 0.144], ["H", "2i", 0.0512, 0.1521, 0.7165], ["H", "2i", 0.1517, 0.0348, 0.2107], ["H", "2i", 0.116, 0.8627, 0.4609], ["H", "2i", 0.1362, 0.8039, 0.6394], ["H", "2i", 0.2225, 0.3132, 0.6112], ["H", "2i", 0.2756, 0.0785, 0.5422], ["H", "2i", 0.3424, 0.8187, 0.5282], ["H", "2i", 0.3606, 0.1106, 0.8186], ["H", "2i", 0.3391, 0.4628, 0.8032], ["H", "2i", 0.3826, 0.069, 0.3098], ["H", "2i", 0.4272, 0.3031, 0.1388], ["H", "2i", 0.4728, 0.8829, 1.001], ["O", "2i", 0.0409, 0.2917, 0.0113], ["O", "2i", 0.2042, 0.5337, 0.6497], ["O", "2i", 0.3708, 0.7987, 0.2892], ["O", "2i", 0.4368, 0.4134, 0.8689], ["N", "2i", 0.283, 0.5848, 0.4277]], "relaxed_in": "r²SCAN+rVV10", "starting_structure": "a measured one from the Crystallography Open Database"}, "ground_state": {"method": "r²SCAN+rVV10", "program": "dft", "energy_above_hull_meV_per_atom": 229, "magnetic_order": "none"}, "notes_on_the_results": {"notes": ["Without the coupling, neither edge is a threefold level that lies clear of the other bands, so no split-off energy is given.", "The remaining notes are on the crystal's structure and ground state.", "Its volume ends 8% smaller than in the measured structure from which it began. The calculation leaves out thermal and zero-point expansion."]}, "run_times": {"this_property": ["r²SCAN single point, 2 runs (72 atoms): 13 s (18 k-points) and 21 s (72 k-points) on 16 vCPUs.", "r²SCAN single point with band energies, 2 runs (72 atoms, 18 k-points): 17 s (bands at 22 k-points) and 47 s (bands at 95 k-points) on 16 vCPUs (Intel Xeon).", "r²SCAN+SOC single point with band energies (72 atoms, 18 k-points, with a search for the band edges over many further k-points): 60 s on 16 vCPUs (Intel Xeon).", "Together these used 42 vCPU-minutes."]}}